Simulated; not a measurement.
{"material": "amorphous Si₆₉Ba₃₁ oxynitride with 50% N", "nominal_atomic_percent": {"Ba": 13.18, "N": 28.74, "O": 28.74, "Si": 29.34}, "how_its_cells_were_made": "The learned potential PET-MAD-S 1.6 cooled 6 melts of about 100 atoms (starting temperature 3800 to 4200 K) at 84 to 93 K/ps, with its pressure corrected to DFT's, to 45% of their starting temperature, and then to 300 K in a few ps. VASP, in r²SCAN+rVV10 without spin, then relaxed each glass's atoms and volume at 0 K. Springs kept the hot anions from pairing. So fast a quench leaves more disorder than a real glass has, and the composition may really crystallise or unmix.", "cell": "Number 2 of 6. One cell's values scatter about the glass's.", "atoms_in_the_cell": {"Ba": 14, "N": 30, "O": 29, "Si": 30}, "structure": {"method": "A learned potential's quench, last relaxed in r²SCAN+rVV10 by our DFT code.", "cubic_cell_side_angstrom": 11.725, "positions_angstrom": {"Ba": [[2.88, 6.79, 8.03], [2.03, 6.28, 0.62], [9.04, 6.36, 5.45], [9.05, 6.52, 0.86], [6.79, 8.69, 3.8], [7.07, 0.47, 9.41], [6.12, 3.99, 10.68], [0.33, 1.64, 4.44], [2.99, 9.0, 3.81], [2.48, 2.18, 9.82], [8.36, 2.7, 2.18], [10.74, 10.93, 8.42], [5.79, 8.6, 11.13], [9.06, 3.25, 7.52]], "N": [[6.07, 3.63, 5.73], [5.33, 5.26, 8.02], [4.05, 10.09, 6.66], [10.8, 1.83, 0.02], [0.93, 3.96, 11.49], [2.79, 0.94, 3.38], [8.63, 11.61, 6.86], [5.09, 10.84, 3.98], [5.05, 0.95, 6.12], [3.88, 3.04, 7.5], [9.92, 8.46, 3.48], [1.61, 4.64, 7.06], [11.41, 4.77, 4.9], [4.12, 0.3, 1.43], [6.41, 10.03, 6.42], [10.05, 4.06, 10.2], [0.43, 6.07, 9.68], [11.14, 10.68, 0.53], [2.78, 2.59, 5.34], [3.78, 5.18, 5.29], [11.07, 9.85, 5.82], [6.36, 6.5, 5.65], [5.1, 2.04, 3.57], [0.32, 7.12, 6.86], [1.86, 10.46, 2.0], [5.29, 5.39, 3.28], [2.34, 0.48, 7.23], [1.28, 1.31, 0.96], [11.41, 3.38, 2.37], [7.87, 6.68, 7.93]], "O": [[8.14, 2.4, 11.26], [0.39, 8.29, 1.68], [10.19, 7.77, 8.78], [9.28, 4.86, 3.2], [6.06, 11.06, 11.58], [7.38, 1.28, 4.73], [1.79, 9.33, 6.36], [5.32, 7.85, 7.84], [2.8, 6.56, 2.97], [1.59, 9.27, 11.28], [9.24, 11.16, 4.22], [10.69, 5.28, 7.48], [8.11, 7.83, 10.48], [8.32, 9.41, 8.32], [7.06, 4.79, 1.2], [8.61, 9.05, 5.65], [5.45, 10.12, 9.06], [0.69, 7.95, 4.37], [11.37, 6.19, 2.57], [2.98, 3.86, 2.97], [6.64, 7.31, 1.72], [6.59, 2.8, 8.31], [9.79, 1.85, 5.39], [2.15, 9.93, 8.78], [4.84, 1.63, 10.8], [3.43, 11.19, 10.77], [0.91, 11.72, 10.3], [4.71, 5.91, 0.56], [9.67, 1.46, 9.3]], "Si": [[8.79, 0.61, 5.35], [5.17, 11.01, 5.68], [0.27, 2.81, 0.9], [8.53, 7.82, 8.92], [3.4, 2.49, 3.76], [3.48, 1.56, 6.6], [9.64, 2.44, 10.63], [5.52, 3.68, 7.47], [5.9, 5.84, 1.7], [8.03, 10.06, 6.83], [10.91, 4.72, 3.29], [4.73, 0.21, 11.58], [4.52, 0.44, 3.08], [5.54, 5.2, 5.01], [11.58, 4.66, 10.39], [0.72, 9.76, 1.0], [9.86, 9.67, 4.68], [6.29, 6.51, 7.38], [0.4, 8.57, 5.91], [2.54, 10.54, 7.25], [11.39, 7.76, 3.07], [2.05, 10.5, 10.31], [5.33, 9.47, 7.64], [0.27, 5.32, 6.33], [2.94, 4.02, 6.3], [0.02, 0.41, 0.08], [2.39, 0.31, 1.82], [5.96, 2.04, 5.07], [3.57, 5.31, 3.56], [11.24, 6.61, 8.36]]}}, "density": {"method": "The volume that VASP's r²SCAN+rVV10 gave after the learned potential's quench.", "known_error": "It was 4% from the measured density (root mean square) in 45 oxide glasses and dense films.", "g_per_cm3": 3.76}, "thermal_conductivity": {"method": "Calculated by the harmonic theory of Allen and Feldman, in r²SCAN+rVV10 without spin, by our plane-wave PAW DFT code. That relaxed the cell's atoms again at its volume, to 0.003 eV/Å, and found its force constants by perturbation theory, at 500 eV and Γ. They were interpolated to 4×4×4 wavevectors, with the long-ranged forces of the Born charges. A mode's diffusivity sums its couplings to the others by the heat flux, and we gave that sum's delta function a Gaussian's standard deviation of 1.4 meV, which is four spacings of the lower half of the modes. The modes have Bose–Einstein statistics, and the structure is frozen at every temperature. Anharmonicity, the long free paths of sound waves, any electrons' heat and a film's interfaces are left out.", "known_error": "It usually reads low, and it failed its check on films. For about 55 bulk oxide glasses at room temperature, it gave a median 0.8 of the measured value, and 0.65 to 1.1 for eight in ten. About a quarter of those were measured as diffusivities, which we multiplied by our own heat capacities. For 19 oxide and nitride films the median was 0.8 too, but that range was 0.5 to 1.6, and it predicted the changes between one laboratory's films no better than assuming none. In–Zn and In–Ga–Zn oxides read 0.45 to 0.75, and no oxide of Hf or Zr could be checked. Other temperatures are nearly unchecked, and the cold values can be much lower still, as Si₃N₄'s was at 100 K.", "at_300_k_w_per_m_k": 0.587, "along_x_y_and_z_at_300_k_w_per_m_k": [0.553, 0.647, 0.56], "by_temperature_w_per_m_k": {"100 K": 0.289, "150 K": 0.402, "200 K": 0.483, "250 K": 0.543, "300 K": 0.587, "400 K": 0.646, "500 K": 0.681, "600 K": 0.704}}, "dielectric_response": {"method": "Perturbation theory in r²SCAN+rVV10 by our DFT code, on a shifted 2×2×2 mesh, with the ions' part from the harmonic modes at Γ. One soft mode can dominate that part in a cell.", "known_error": "These weren't themselves checked against measurements. In 356 oxide cells both constants were a median 2% above those of a method in VASP, whose static constant erred by about 25% against measured oxides. That one was 1.6 to 1.8 times too high for five of nine films with much La or Zr, and only 0.4 to 0.6 of the four highest measured constants, those of Nb₂O₅, SrTa₂O₆, LaLuO₃ and a bismuth borate.", "electronic_dielectric_constant": 3.25, "static_dielectric_constant": 9.84, "mean_born_charges_e": {"Ba": 2.67, "N": -2.25, "O": -2.01, "Si": 2.95}}, "run_times": ["r²SCAN+rVV10 relaxation, perturbation theory with a field and Allen–Feldman sums in our DFT code (103 atoms): 557 s on 16 vCPUs (AMD EPYC)."]}